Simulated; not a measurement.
{"formula": "FeCo2GaN", "space_group": "P4/mmm", "property": "plasma frequency and Fermi velocity", "method": {"name": "r²SCAN", "program": "The DFT code and BoltzTraP2 26.3.1", "known_error": "In our tests on 28 metals, its plasma frequencies missed the measured ones by 13% in the median and were mostly too high, most of all in the magnets Fe and FeSn, at 1.7 and 2.6 times the measured."}, "notes": ["BoltzTraP2 interpolated the bands from 192 irreducible k-points. The sums over the Fermi surface are at 300 K, without spin–orbit coupling. The plasma frequency is Drude's, unscreened. All electrons are taken to have one mean free path λ, which isn't calculated. Correlations that make electrons heavier are left out.", "These are the figures of the magnetic order that is given, and can change much with that order.", "The remaining notes are on the crystal's structure and ground state.", "r²SCAN can give a metal moments that are too large, or that the real one lacks, and can choose the wrong order.", "r²SCAN puts the magnetic metals Cr, Fe and Co too low in energy beside many of their compounds, so this crystal's energy above the hull may be too high."], "caution": "The crystal's structure or ground state is in some doubt; see the notes after the results.", "structure": {"cell": {"a": 3.721, "c": 3.787}, "sites": [["Fe", "1a", 0, 0, 0], ["Co", "2e", 0, 0.5, 0.5], ["Ga", "1c", 0.5, 0.5, 0], ["N", "1b", 0, 0, 0.5]], "relaxed_in": "r²SCAN", "starting_structure": "a calculated one from the Alexandria database"}, "values": {"plasma_frequency_eV": 2.7, "rms_fermi_velocity_1e5_m_per_s": 2.79, "resistivity_times_mean_free_path_1e-16_ohm_m2": 19.9, "lowest_plasma_frequency_eV": 2.67, "highest_plasma_frequency_eV": 2.71, "resistivity_times_mean_free_path_along_best_axis_1e-16_ohm_m2": 19.6, "resistivity_times_mean_free_path_along_worst_axis_1e-16_ohm_m2": 20.0}, "ground_state": {"method": "r²SCAN", "program": "dft", "energy_above_hull_meV_per_atom": 269, "magnetic_order": "antiferromagnetic"}, "notes_on_the_results": {"notes": ["The plasma frequency is 2.71 eV in the ab plane and 2.67 along c, with a root mean square of 2.70. On their own k-mesh, these sums have 0.38 states per eV and atom at the Fermi level.", "The resistivity times λ is 20.0 × 10⁻¹⁶ Ω m² in the ab plane and 19.6 along c, with a harmonic mean of 19.9.", "The remaining notes are on the crystal's structure and ground state.", "In its magnetic order, a distortion shifts atoms by up to 0.03 Å, which is averaged out in the structure that is given."]}, "run_times": {"this_property": ["r²SCAN single point with band energies, 3 runs (10 atoms, 800 k-points, spin-polarised): from 11 s (bands at 75 k-points) to 35 s (bands at 320 k-points) on 16 vCPUs (AMD EPYC), summing to 60 s.", "BoltzTraP2, band interpolation and Boltzmann transport, 2 runs (10 atoms, 10 bands): 6 s (75 irreducible k-points) and 6 s (192 irreducible k-points) on 4 vCPUs (AMD EPYC).", "Together these used 17 vCPU-minutes."]}}